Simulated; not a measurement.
{"formula": "LaTc4Ge2", "space_group": "Cmmm", "property": "relaxed structure and formation energy", "method": {"name": "r²SCAN", "program": "dft", "known_error": "On alloys and other crystals with few anions or none in our tests, it missed measured formation enthalpies by 0.05 eV per atom and volumes by 1.5% on average. Its competing phases and elements may have used any of our builds. Put on one zero, their energies agreed within 0.13 meV per atom in nine of ten, but about one magnetic run in fifty ended in another state."}, "notes": ["A learned potential took the relaxation's first steps, and DFT finished it. No distortion of lower symmetry was looked for, except any that an order of spins or orbitals brings, so the crystal may be unstable against one.", "The hull is built from a list of measured and predicted phases of these elements, in the same method. Most of those were relaxed by a learned potential and then loosely by DFT, which in a few left the potential's cell as it was.", "In our tests the cohesive energies of 22 transition metals missed by 0.4 eV per atom on average, and a compound carries its elements' errors in proportion.", "The density takes Tc's mass number as 98.", "The states at the Fermi level are averaged over about 0.1 eV.", "A label such as Tc1 counts that element's sites, in the structure's order.", "The formation energy is relative to double hcp La, hcp Tc and diamond Ge.", "Our list of phases has no other structure of this formula, so none was compared.", "Technetium has no stable isotope, so this crystal is radioactive."], "structure": {"cell": {"a": 4.191, "b": 14.357, "c": 4.164}, "sites": [["La", "2a", 0, 0, 0], ["Tc", "4i", 0, 0.2995, 0], ["Tc", "4j", 0, 0.1989, 0.5], ["Ge", "4j", 0, 0.4086, 0.5]], "relaxed_in": "r²SCAN", "before_relaxation": {"source": "a calculated one from the Open Quantum Materials Database", "space_group": "Cmmm", "cell": {"a": 4.206, "b": 14.468, "c": 4.176}, "sites": [["La", "2a", 0, 0, 0], ["Tc", "4i", 0, 0.3001, 0], ["Tc", "4j", 0, 0.1973, 0.5], ["Ge", "4j", 0, 0.4097, 0.5]]}}, "values": {"formation_energy_eV_per_atom": -0.464, "energy_above_hull_meV_per_atom": 0, "cohesive_energy_eV_per_atom": 5.71, "band_gap_eV": 0.0, "states_at_fermi_level_per_eV_per_atom": 0.52, "unenhanced_sommerfeld_coefficient_mJ_per_K2_per_mol_of_atoms": 1.24, "density_g_per_cm3": 8.96, "volume_Å3_per_atom": 17.89, "magnetic_order": "none", "dimensions_of_bonding": 3, "is_polar": false, "nearest_neighbours_Å": {"Tc–Tc": 2.53, "Tc–Ge": 2.6, "La–Ge": 3.23}, "neighbours": {"La": "8 Ge at 3.23 Å and 8 Tc (4 at 3.53 and 4 at 3.56 Å)", "Tc1": "8 Tc (4 at 2.53 and 4 at 2.95 Å), 2 Ge at 2.61 Å and 2 La at 3.56 Å [distorted cuboctahedron]", "Tc2": "8 Tc (2 at 2.53, 2 at 2.56 and 4 at 2.95 Å), 2 Ge at 2.60 Å and 2 La at 3.53 Å [1 more Ge at 3.01 Å]", "Ge": "4 Tc (2 at 2.60 and 2 at 2.61 Å), 1 Ge at 2.63 Å and 4 La at 3.23 Å [1 more Tc at 3.01 Å]"}, "lowest_mixture_of_other_formulas": [{"formula": "LaTc2Ge2", "space_group": "C2/m", "share_of_atoms": 0.714, "formation_energy_eV_per_atom": -0.568, "structure_is_from": "OQMD"}, {"formula": "Tc", "share_of_atoms": 0.286}], "energy_above_that_mixture_meV_per_atom": -59}, "notes_on_the_results": {"notes": ["The relaxed crystal is itself among the listed phases, one from OQMD.", "No lower state came from starting with parallel or opposed spins."]}, "run_times": {"relaxation_and_ground_state": ["The learned potential PET-MAD, first guess at the structure, which DFT may not use (7 atoms): 12 s on 4 vCPUs (AMD EPYC).", "r²SCAN single point, 10 runs (7 atoms): from 13 s (280 k-points, light settings) to 52 s (280 k-points, spin-polarised, light settings) on 4 vCPUs (Intel Xeon), summing to 5.1 min.", "r²SCAN single point, 2 runs (14 atoms, spin-polarised, light settings): 12 s (144 k-points) and 16 s (140 k-points) on 16 vCPUs (Intel Xeon).", "r²SCAN relaxation (7 atoms, 336 k-points, 6 steps): 14 s on 16 vCPUs (Intel Xeon).", "r²SCAN single point with band energies (7 atoms, 336 k-points, bands at 302 k-points): 11 s on 16 vCPUs (Intel Xeon).", "Together these used 35 vCPU-minutes."]}}